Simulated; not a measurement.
{"formula": "BaAu3Sn", "space_group": "I4mm", "property": "optical response and colour of a metal", "method": {"name": "r²SCAN", "program": "dft", "known_error": "In our tests on 21 metals, its reflectance near 633 nm missed the measured one by 4 percentage points in the median, but by 19 to 28 in copper, TiN and AuAl₂, and in an earlier test by 38 in VN."}, "notes": ["The spectrum is that of independent particles, without local fields or spin–orbit coupling. The free electrons' damping isn't calculated, but taken as 0.1 eV. The transitions between bands are smeared by 0.1 eV, and their lifetimes, which would smooth peaks and dips, are left out.", "A reflectance is a flat surface's at normal incidence, and the colour is that of its mirror reflection in daylight. They and ε are means over polarisations. The film is free-standing and has that mean ε, and the sunlight is AM1.5G. The sphere is far smaller than the wavelength, and a value for a range is a mean over photon energy. The dip is the lowest clear local minimum from 390 to 750 nm, and its place is only rough.", "r²SCAN puts the filled d bands of Au too high, so any transitions from them begin too low, in a true metal by some tenths of an eV.", "The lowest plasmon is taken as the first energy at which ε₁ rises through zero with an ε₂ under 2, or under 5 if that zero is sharp. The strongest peak of energy loss can lie far higher. Over 8 eV ε₁ often grazes zero, so the plasmon can be many eV wide, and another zero could have counted. Its energy hasn't been tested against measurement."], "structure": {"cell": {"a": 5.021, "c": 10.157}, "sites": [["Ba", "2a", 0, 0, 0], ["Au", "2a", 0, 0, 0.3735], ["Au", "4b", 0, 0.5, 0.2446], ["Sn", "2a", 0, 0, 0.638]], "relaxed_in": "r²SCAN", "starting_structure": "a guess, made by putting other elements into another crystal's structure, and relaxing or resizing it with learned potentials"}, "values": {"unscreened_plasma_energy_of_free_electrons_eV": 3.71, "least_unscreened_plasma_energy_over_polarisations_eV": 3.41, "polarisation_of_plasmon_and_onset": "across c", "lowest_plasmon_eV": 9.64, "interband_onset_eV": null, "reflectance_percent": {"450 nm": 53, "550 nm": 63, "633 nm": 63, "650 nm": 65}, "permittivity_at_633_nm": {"ε1": -8.2, "ε2": 15}, "dip_in_reflectance": {"wavelength_nm": 470, "reflectance_percent": 49}, "interband_ε2": {"0.5 eV": 31, "0.75 eV": 50, "1 eV": 39, "1.25 eV": 31, "1.5 eV": 30, "2 eV": 15, "3 eV": 6.8, "5 eV": 5.8}, "plasmonic_quality_−ε1/ε2_at_633_nm": 0.55, "colour_CIELAB": {"L*": 82, "a*": -2, "b*": 7, "C*": 7}, "sunlight_absorbed_by_an_opaque_piece_percent": 39, "daylight_through_a_10_nm_film_percent": 29, "width_of_hyperbolic_range_eV": 0.0, "absorption_of_a_small_sphere_in_water_um2_per_um3": {"400 to 700 nm": 25, "700 to 1350 nm": 4.5}, "mean_interband_ε2_from_800_to_2500_nm": 37}, "ground_state": {"method": "r²SCAN", "program": "dft", "energy_above_hull_meV_per_atom": 15, "magnetic_order": "none"}, "notes_on_the_results": {"notes": ["The free electrons' plasma energy is 3.71 eV (3.9 across c and 3.4 along c). The plasmon is given for light polarised across c, where the crystal conducts best. That polarisation's ε₁ first rises through zero at 0.53 eV, but with an ε₂ of 46 that is too damped to count as a plasmon. The lowest zero that is sharp, or has little loss, is the plasmon at 9.64 eV.", "Up to 8 eV, the mean ε₂ of the transitions between bands has a local peak of 50 at 0.8 eV. For light polarised across c, the ε₂ of the transitions between bands is already over 1 at 0.3 eV, the lowest energy that is looked at, so no onset is given. A clear window, in which it stays under 1 just above the plasmon, is looked for only where the plasmon lies under 5 eV.", "At 633 nm, depending on the polarisation, it reflects 61% across c and 65% along c, a contrast of 4 points.", "Between 0.5 and 5 eV, a small sphere of it in water absorbs with its most prominent peak at 3.12 eV, where its cross-section for each volume is 56 μm² per μm³ and ε is −2.3 + 4.2i for the polarisation that absorbs most. By 5 eV that cross-section has risen further, to 75. The sphere's plasmon needs ε₁ near −3.5 and a small ε₂.", "From 3.36 eV to 5.53 eV, ε₁ is negative for one polarisation and positive for another, and that is the widest of several such stretches. But to count as hyperbolic it has to be larger in size than ε₂ in both, and no such range is 0.05 eV wide. Within that stretch it comes nearest at 3.76 eV, where ε is −2.9 + 6.0i across c and 2.6 + 3.9i along c."]}, "run_times": {"this_property": ["r²SCAN single point with independent-particle optics (5 atoms, 432 k-points, 83 bands, k·p interpolation between the k-points): 65 s on 4 vCPUs (AMD EPYC)."]}}